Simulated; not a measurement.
{"formula": "LaFe3Al2", "space_group": "P6/mmm", "property": "electric field gradients and quadrupole couplings", "method": {"name": "r²SCAN", "program": "dft", "known_error": "In our tests on 74 crystals, none a known magnet or with a U, 83 quadrupole couplings lay typically 10% from the measured ones, but small ones can be far off, and in four salts with nearly degenerate d orbitals Fe's Mössbauer splittings were mostly 1.6 to 3 times too large."}, "notes": ["The gradients are for atoms at rest. Vzz is the tensor's principal value of largest size. A coupling is the size of eQVzz/h, for the isotope's tabulated quadrupole moment Q (Stone, IAEA, INDC(NDS)-0833, 2021).", "The gradients are those of the magnetic state, whose order, uneven filling of the orbitals or slight distortion can give a site a gradient or an asymmetry that the structure's symmetry forbids. Where it makes a site's atoms differ, the largest is given. An NQR line leaves out the hyperfine field of that order, which would split it.", "The remaining notes are on the crystal's structure and ground state.", "r²SCAN puts the magnetic metals Cr, Fe and Co too low in energy beside many of their compounds, so one that has been made can seem unstable, most of all where that element is among its competing phases.", "r²SCAN can give a metal moments that are too large, or that the real one lacks, and can choose the wrong order."], "caution": "Some of these results are doubtful; see the notes after them.", "values": {"sites": {"La": {"Vzz_1e21_V_per_m2": -3.26, "asymmetry": 0.0, "isotope": "139La", "quadrupole_coupling_size_MHz": 16.2, "highest_NQR_line_MHz": 3.48}, "Fe": {"Vzz_1e21_V_per_m2": -5.91, "asymmetry": 0.54}, "Al": {"Vzz_1e21_V_per_m2": -3.03, "asymmetry": 0.0, "Vzz_axis": "along c", "isotope": "27Al", "quadrupole_coupling_size_MHz": 10.7, "highest_NQR_line_MHz": 3.22}}}, "structure": {"cell": {"a": 5.287, "c": 4.162}, "sites": [["La", "1a", 0, 0, 0], ["Fe", "3g", 0.5, 0, 0.5], ["Al", "2c", "1/3", "2/3", 0]], "relaxed_in": "r²SCAN", "starting_structure": "a calculated one from the Alexandria database"}, "ground_state": {"method": "r²SCAN", "program": "dft", "energy_above_hull_meV_per_atom": 142, "magnetic_order": "antiferromagnetic"}, "notes_on_the_results": {"notes": ["By Löwdin's projections, Al's p orbital along the axis of Vzz holds 1.01 electrons, and the two across it 0.75 each on average. These counts move charge from anions to cations, so they compare only between sites with like neighbours, and to about 0.03 electron. In our tests such counts followed large changes of a gradient, but not always those of about 10%.", "At La and Fe, a coarser mesh of k-points may change the gradient by up to a quarter, or by 0.04 × 10²¹ V/m² where it is small."]}, "run_times": {"this_property": ["r²SCAN single point with electric field gradients, 2 runs (12 atoms, spin-polarised): 15 s (600 k-points) and 17 s (1,152 k-points) on 16 vCPUs (AMD EPYC).", "r²SCAN single point (12 atoms, 600 k-points, spin-polarised): 18 s on 16 vCPUs (AMD EPYC).", "Together these used 13 vCPU-minutes."]}}